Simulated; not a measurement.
{"formula": "Cs2KI3", "space_group": "P-3m1", "property": "effective masses", "method": {"name": "r²SCAN+rVV10 without spin–orbit coupling or phonons, as the bare bands' conductivity masses, averaged over each edge's carriers at 300 K", "program": "The DFT code and BoltzTraP2 26.3.1", "known_error": "We have no test on bands as narrow as its holes', whose masses depend strongly on the functional, and whose real carriers often hop as small polarons, while in our tests the electrons' masses of 12 semiconductors were 8% off HSE06's."}, "notes": ["A carrier's mass is the harmonic mean over directions.", "The distance to the next band is the least at one k-point, among the states within 0.1 eV of the edge.", "Spin–orbit coupling on its heavy atoms can change the masses markedly.", "The remaining notes are on the crystal's structure and ground state.", "The gap of a halide in r²SCAN+rVV10 is typically 25 to 35% too narrow, by our tests.", "With spin–orbit coupling a gap in r²SCAN+rVV10 is usually too narrow, so it needn't be nearer the real one than the gap without."], "structure": {"cell": {"a": 5.234, "c": 13.061}, "sites": [["Cs", "2d", "1/3", "2/3", 0.322], ["K", "1a", 0, 0, 0], ["I", "1b", 0, 0, 0.5], ["I", "2d", "1/3", "2/3", 0.8563]], "relaxed_in": "r²SCAN+rVV10", "starting_structure": "a calculated one from the Open Quantum Materials Database"}, "values": {"electron_mass_mₑ": 0.36, "electron_masses_by_direction_mₑ": {"in the ab plane": 0.36, "along c": 0.35}, "electron_density_of_states_mass_mₑ": 0.35, "effective_density_of_conduction_states_at_300_K_per_cm3": 5.2e+18, "conduction_bottom_at": "Γ", "distance_to_the_next_conduction_band_eV": 1.07, "hole_mass_mₑ": 3.4, "hole_masses_by_direction_mₑ": {"in the ab plane": 3.2, "along c": 3.9}, "hole_density_of_states_mass_mₑ": 4.6, "effective_density_of_valence_states_at_300_K_per_cm3": 2.5e+20, "valence_top_at": "Γ", "distance_to_the_next_valence_band_eV": 0.0}, "ground_state": {"method": "r²SCAN+rVV10", "program": "dft", "energy_above_hull_meV_per_atom": 34, "magnetic_order": "none"}, "run_times": {"this_property": ["r²SCAN+rVV10 single point with band energies, 2 runs (6 atoms, 36 k-points): 7 s (bands at 21 k-points) and 12 s (bands at 31 k-points) on 4 vCPUs.", "r²SCAN+rVV10 single point with band energies, 4 runs (6 atoms, 36 k-points): from 7 s (bands at 149 k-points) to 13 s (bands at 165 k-points) on 16 vCPUs (AMD EPYC), summing to 37 s.", "BoltzTraP2, band interpolation and Boltzmann transport (6 atoms, 9 bands, 338 irreducible k-points): 17 s on 4 vCPUs (AMD EPYC).", "Together these used 12 vCPU-minutes."]}}